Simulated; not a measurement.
{"formula": "C7H10Al3FNO12P3", "space_group": "P-1", "property": "point defect", "of": {"defect": "P vacancy", "site": ["P", "2i", 0.3496, 0.8316, 0.8609]}, "method": {"name": "DD-RSH-CAM supercell at one k-point, with the atoms held where r²SCAN+rVV10 left them after a search in PBEsol, and corrected for its size", "program": "VASP 6.6.1, with our DFT code for the band gap and the permittivities, and pydefect 0.10.1 for the correction"}, "notes": ["Charges from +3 to −1 were calculated, in a supercell of 74 atoms whose images lie 9.1 Å apart. There, at one mean-value k-point, away from Γ, VASP relaxed 19 defect structures with PBEsol, and then, with r²SCAN+rVV10, the best at each charge that the defect held. A relaxation stops, often at its first step in the second functional, once it is predicted to gain under 4 meV more in the first or 8 meV in the second, and that gain is counted. One that runs out of steps may have up to 50 meV left. The size correction (after Kumagai and Oba) uses a static permittivity of 4.2 to 4.7 by axis. Of three sites it is on the one that is lowest at a charge of +1, by 0.20 and 0.21 eV in PBEsol. Its other charges were started only there, and on another site its levels may differ.", "Only the nearest neighbours are listed, so longer bonds may be left out.", "The remaining notes are on the crystal's structure and ground state.", "The gap in r²SCAN+rVV10 is typically 20 to 30% too narrow, by our tests."], "caution": "Some of these results are doubtful; see the notes after them.", "structure": {"cell": {"a": 9.127, "b": 9.265, "c": 9.326, "alpha": 77.93, "beta": 88.15, "gamma": 87.01}, "sites": [["N", "2i", 0.1557, 0.1174, 0.2872], ["H", "2i", 0.0147, 0.7273, 0.7645], ["H", "2i", 0.0354, 0.0973, 0.1074], ["H", "2i", 0.0495, 0.8417, 0.3757], ["H", "2i", 0.0679, 0.1418, 0.7755], ["H", "2i", 0.0656, 0.425, 0.4084], ["H", "2i", 0.095, 0.0186, 0.6566], ["H", "2i", 0.1834, 0.9656, 0.1517], ["H", "2i", 0.2819, 0.3293, 0.5671], ["H", "2i", 0.3294, 0.9665, 0.345], ["H", "2i", 0.4169, 0.0999, 0.5338], ["Al", "2i", 0.1645, 0.6328, 0.0703], ["Al", "2i", 0.3696, 0.6039, 0.6609], ["Al", "2i", 0.4375, 0.1312, 0.9062], ["C", "2i", 0.0111, 0.0802, 0.7083], ["C", "2i", 0.0818, 0.2433, 0.3018], ["C", "2i", 0.0924, 0.0235, 0.1965], ["C", "2i", 0.127, 0.3241, 0.3993], ["C", "2i", 0.248, 0.2721, 0.4848], ["C", "2i", 0.2761, 0.0675, 0.3658], ["C", "2i", 0.3238, 0.1431, 0.4667], ["P", "2i", 0.189, 0.3909, 0.8957], ["P", "2i", 0.3496, 0.8316, 0.8609], ["P", "2i", 0.3827, 0.6418, 0.321], ["O", "2i", 0.0231, 0.3726, 0.8946], ["O", "2i", 0.1951, 0.7818, 0.9244], ["O", "2i", 0.224, 0.4665, 0.0219], ["O", "2i", 0.2299, 0.4936, 0.7486], ["O", "2i", 0.2452, 0.6561, 0.2286], ["O", "2i", 0.2668, 0.2417, 0.9128], ["O", "2i", 0.3257, 0.6485, 0.4764], ["O", "2i", 0.3488, 0.9985, 0.8131], ["O", "2i", 0.3754, 0.7668, 0.7218], ["O", "2i", 0.46, 0.4904, 0.3219], ["O", "2i", 0.4623, 0.7653, 0.9767], ["O", "2i", 0.4871, 0.7647, 0.2691], ["F", "2i", 0.3957, 0.9993, 0.0807]], "relaxed_in": "r²SCAN+rVV10", "starting_structure": "a measured one from the Crystallography Open Database"}, "values": {"host_band_gap_eV": 7.51, "stable_charges": [2, 1, 0, -1], "transition_levels": [{"charges": "+2/+1", "above_valence_band_eV": 1.82, "below_conduction_band_eV": 5.69}, {"charges": "+1/0", "above_valence_band_eV": 4.04, "below_conduction_band_eV": 3.48}, {"charges": "0/-1", "above_valence_band_eV": 4.77, "below_conduction_band_eV": 2.75}]}, "ground_state": {"method": "r²SCAN+rVV10", "program": "our DFT code", "energy_above_hull_meV_per_atom": 82, "magnetic_order": "none"}, "notes_on_the_results": {"notes": ["VASP then ran DD-RSH-CAM on five of the defect's structures and on the perfect cell, with the atoms held. Those are the states that were stable in r²SCAN or might become so, and the hybrid hasn't tested any other charge. The valence-band top is the perfect cell's highest level, moved by r²SCAN's step from its k-point to the true top, and the gap of 7.5 eV is DD-RSH-CAM's by our DFT code. DD-RSH-CAM's share of exact exchange falls from 100% at short range to 41% at long range, which is the inverse of the crystal's electronic permittivity, and is half way between at 0.4 Å.", "As the Fermi level rises through the gap, the defect's charge goes from +2 to +1, then 0, then −1. (+2/+1) lies 1.82 eV above the valence-band top and 5.69 eV below the conduction-band bottom. (+1/0) lies 4.04 eV above the valence-band top and 3.48 eV below the conduction-band bottom. (0/−1) lies 4.77 eV above the valence-band top and 2.75 eV below the conduction-band bottom.", "Counting from the valence-band top, the study from r²SCAN+rVV10's energies, in HSE06's gap of 5.2 eV, has (+2/+1) at 0.84 eV; (+1/0) at 2.55 eV; (0/−1) at 3.57 eV. That puts (+2/+1) 4.35 eV, (+1/0) 2.63 eV and (0/−1) 1.62 eV below HSE06's conduction-band bottom.", "At a charge of +1, one O atom nearby moves 1.8 Å, into the empty site, and then has 2 O at 1.37 to 1.61 Å, and 4 atoms have between them formed 2 O–O bonds of 1.37 to 1.42 Å. At a charge of 0, with one unpaired electron and 93% of the atoms' spin on two O, one O atom nearby moves 2.3 Å, into the empty site, and then has 1 O at 1.41 Å, and 4 atoms have between them formed 2 O–O bonds of 1.41 to 1.47 Å. At a charge of +2, with one unpaired electron and 84% of the atoms' spin on two O, one O atom nearby moves 2.2 Å, into the empty site, and then has 1 O at 1.31 Å, and 4 atoms have between them formed 2 O–O bonds of 1.31 Å. At a charge of −1, one O atom nearby moves 1.6 Å, into the empty site, and then has 2 O at 1.44 to 1.48 Å, while 2 other O atoms move 1.1 to 1.4 Å.", "At a charge of 0, DD-RSH-CAM leaves a force of 4.2 eV/Å, net of any in the perfect cell, on an atom, so that state might gain up to some tenths of an eV by relaxing.", "At a charge of +3 and −1 at least one starting structure didn't settle, or rearranged the whole cell, and is left out.", "In r²SCAN another spin lay about as low at a charge of +1. The hybrid wasn't run with that spin, so such a charge may be more stable than it seems here.", "In the study in r²SCAN, the last hole at a charge of +2 is bound hardly more deeply, if at all, than one that traps itself in the perfect crystal, which gains 1.27 eV with its self-interaction avoided. So it may belong or pass to the host, and that charge may not be stable. In our tests on nine oxides of Zn, Cd or main-group metals, DD-RSH-CAM's gap was always wider than the measured one, by 0.7 eV on average. So this gap may be too wide, and levels may lie nearer one edge or both than is given."], "on_the_method": {"known_error": "This sort of defect wasn't checked systematically, but donors' levels deeper than 0.1 eV were 0.4 eV from measured ones on average, and anion vacancies' 0.2 eV."}}, "run_times": {"this_property": ["Our DFT code, r²SCAN DFPT permittivity and Born charges with their ground state (74 atoms, 18 k-points, further k-points of its own for the field's response): 77 s on 16 vCPUs (Intel Xeon).", "Our DFT code, RPA@r²SCAN dielectric matrix at one q-point with its ground state (74 atoms, 1 k-point, 3,212 empty bands, 100 eV screening cutoff): 4.9 min on 16 vCPUs (Intel Xeon).", "Our DFT code, DD-RSH-CAM single point (74 atoms, 8 k-points): 6.4 min on 32 vCPUs (Intel Xeon).", "Our DFT code, DD-RSH-CAM's screened stand-in single point with band energies (74 atoms, 8 k-points, bands at 2 k-points): 9.3 min on 32 vCPUs (Intel Xeon).", "Our DFT code, r²SCAN single point, 2 runs (74 atoms): 9 s (18 k-points) and 24 s (60 k-points) on 16 vCPUs (AMD EPYC).", "Our DFT code, r²SCAN single point with band energies, 3 runs (74 atoms): from 19 s (36 k-points, bands at 4 k-points) to 49 s (18 k-points, bands at 69 k-points) on 16 vCPUs (AMD EPYC), summing to 99 s.", "Our DFT code, HSE06 single point with band energies (74 atoms, 8 k-points, bands at 2 k-points): 6.3 min on 32 vCPUs (Intel Xeon).", "Our DFT code, r²SCAN DFPT Γ-point phonons, permittivity and Born charges with their ground state (74 atoms, 18 k-points, further k-points of its own for the field's response): 4.2 min on 16 vCPUs (AMD EPYC).", "pydefect, finite-size charge corrections, 25 runs: 2 to 3 s each on 4 vCPUs, summing to 60 s.", "Its runs, timed or not, include those on the perfect crystal, and the semilocal search for the defect's structures."]}}